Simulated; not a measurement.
{"formula": "TiV2Ga2", "space_group": "P4/mbm", "property": "relaxed structure and formation energy", "method": {"name": "r²SCAN", "program": "dft", "known_error": "On magnetic metals in our tests, it missed measured formation enthalpies by 0.08 eV per atom and volumes by 2% on average. Its competing phases and elements may have used any of our builds. Put on one zero, their energies agreed within 0.13 meV per atom in nine of ten, but about one magnetic run in fifty ended in another state."}, "notes": ["A learned potential took the relaxation's first steps, and DFT finished it. No distortion of lower symmetry was looked for, except any that an order of spins or orbitals brings, so the crystal may be unstable against one.", "The hull is built from a list of measured and predicted phases of these elements, in the same method. Most of those were relaxed by a learned potential and then loosely by DFT, which in a few left the potential's cell as it was.", "In our tests the cohesive energies of 22 transition metals missed by 0.4 eV per atom on average, and a compound carries its elements' errors in proportion.", "The states at the Fermi level are averaged over about 0.1 eV.", "The formation energy is relative to ω-Ti (lower in r²SCAN than its usual form), bcc V and α-Ga.", "Our list of phases has no other structure of this formula, so none was compared.", "r²SCAN can give a metal moments that are too large, or that the real one lacks, and can choose the wrong order."], "caution": "Some of these results are doubtful; see the notes after them.", "values": {"formation_energy_eV_per_atom": -0.288, "energy_above_hull_meV_per_atom": 99, "cohesive_energy_eV_per_atom": 4.23, "band_gap_eV": 0.0, "states_at_fermi_level_per_eV_per_atom": 0.49, "unenhanced_sommerfeld_coefficient_mJ_per_K2_per_mol_of_atoms": 1.15, "density_g_per_cm3": 6.36, "volume_Å3_per_atom": 15.1, "magnetic_order": "antiferromagnetic", "kind_of_order_is_decided_in_this_method": true, "net_moment_μB_per_formula_unit": 0.0, "dimensions_of_bonding": 3, "is_polar": false, "nearest_neighbours_Å": {"Ga–Ga": 2.46, "V–Ga": 2.51, "Ti–Ga": 2.67}, "neighbours": {"Ti": "4 Ga at 2.67 Å, 8 V at 3.00 Å and 2 Ti at 3.27 Å", "V": "6 Ga (2 at 2.51 and 4 at 2.64 Å), 4 Ti at 3.00 Å and 3 V (2 at 3.27 and 1 at 3.33 Å)", "Ga": "1 Ga at 2.46 Å, 6 V (2 at 2.51 and 4 at 2.64 Å) and 2 Ti at 2.67 Å"}, "lowest_mixture_of_other_formulas": [{"formula": "V3Ga", "space_group": "Fm-3m", "share_of_atoms": 0.533, "formation_energy_eV_per_atom": -0.278, "structure_is_from": "our own calculations"}, {"formula": "Ti2Ga3", "space_group": "P4/m", "share_of_atoms": 0.333, "formation_energy_eV_per_atom": -0.507, "structure_is_from": "the Materials Project"}, {"formula": "TiGa", "space_group": "P4/mmm", "share_of_atoms": 0.133, "formation_energy_eV_per_atom": -0.527, "structure_is_from": "the Materials Project"}], "energy_above_that_mixture_meV_per_atom": 99}, "structure": {"cell": {"a": 6.797, "c": 3.268}, "sites": [["Ti", "2a", 0, 0, 0], ["V", "4h", 0.1733, 0.6733, 0.5], ["Ga", "4g", 0.372, 0.872, 0]], "relaxed_in": "r²SCAN", "before_relaxation": {"source": "a calculated one from the Alexandria database", "space_group": "P4/mbm", "cell": {"a": 6.775, "c": 3.256}, "sites": [["Ti", "2a", 0, 0, 0], ["V", "4h", 0.1723, 0.6723, 0.5], ["Ga", "4g", 0.3711, 0.8711, 0]]}}, "notes_on_the_results": {"notes": ["In its magnetic order, a distortion shifts atoms by up to 0.02 Å, which is averaged out in the structure that is given."]}, "run_times": {"relaxation_and_ground_state": ["The learned potential PET-OMat, first guess at the structure, which DFT may not use (10 atoms): 10 s on 4 vCPUs (AMD EPYC).", "r²SCAN single point, 11 runs (10 atoms): from 7 s (300 k-points, light settings) to 65 s (300 k-points, spin-polarised, light settings) on 4 vCPUs (Intel Xeon), summing to 5.9 min.", "r²SCAN single point, 13 runs (spin-polarised): from 15 s (10 atoms, 648 k-points) to 80 s (20 atoms, 160 k-points, light settings) on 16 vCPUs, summing to 7.8 min.", "r²SCAN relaxation, 5 runs (spin-polarised): from 17 s (10 atoms, 252 k-points, 5 steps) to 51 s (20 atoms, 126 k-points, 6 steps) on 16 vCPUs (Intel Xeon), summing to 2.8 min.", "r²SCAN single point with band energies (20 atoms, 288 k-points, bands at 118 k-points, spin-polarised): 67 s on 16 vCPUs (Intel Xeon).", "Together these used 3.5 vCPU-hours."]}}